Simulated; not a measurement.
{"material": "amorphous SiO₂/largely crystalline HfO₂ with an oxide layer of 50% Al and 50% Mg, at 3.6×10¹⁴ cations/cm²", "family": "thinner and thicker dipole layers between amorphous silica and largely crystalline hafnia", "design": {"dopant": "Mg", "codopant": "Al", "share": 50, "cations": 4}, "added_cations_1e14_per_cm2": {"Al": 1.81, "Mg": 1.81}, "method": "Learned potentials made this structure. NEP89 quenched the two films, and PET-MAD relaxed them, and then, with every mass set to 25 u, melted the middle of the stack at 5000 K, held it at 3200 K for 4.5 ps, cooled it to 1400 K in 9 ps and then to 100 K, and relaxed it. r²SCAN at 500 eV (PAW, Γ point, dipole correction) then relaxed it for up to 12 steps, towards 0.12 eV/Å. Atoms tagged 0 stayed where the potentials put them, and those tagged 2 moved as one body. The undoped stacks' and crystalline oxides' values were calculated beforehand in the DFT code, with the same PAW files. A threshold shift is the vacuum step of a blank, which is the same stack with a layer of HfO₂, less this stack's. The blank's layer has as many cations as this one. What HSE06 adds to the blank is taken from a blank with eight. No cell was tested for whether bonds still join the silica to the hafnia.", "check_against_measurements": "At this dose the method failed its check. With La, Al and Y, mean shifts from the blank were 0.165 V off, where predicting no shift gives 0.166, though the three came out in the measured order. From the stack with no layer, which wasn't the check's zero, they were 0.05 V off. The measured values were interpolated or scaled from other doses, and the other elements and quantities are unchecked at this one. Measured with Al alone, in other stacks: +40 mV for each 10¹⁴/cm² (Suarez-Segovia et al., IEEE Electron Device Letters), and +0.12 V for 0.56 nm of its oxide (Zheng et al., IEEE Transactions on Electron Devices, 2022). Measured with Mg alone, in other stacks: −0.2 V (Ritzenthaler et al., ICICDT 2015) and −0.5 V (Sato et al., VLSI Symposium 2008), both at unknown doses.", "limits": "There is no silicon channel, gate metal or fixed charge, and the layer was put at the interface by hand. The potentials have no explicit long-range electrostatics. PET-MAD's energies favour large dipoles more than r²SCAN's do, so it probably exaggerates differences between layers. The slab's free faces can set its gap. The melt's height is fixed by an assumed volume for each oxide, which the added thickness mostly repeats.", "note": "This is one small glass. Its step scatters from glass to glass by 0.6 to 1.2 V, depending on the layer, so only the mean of many is a prediction. A state's shares are as the DFT code divides it among the atoms, and another division would give other shares.", "zero_of_the_shifts": "The blank only adds HfO₂ to HfO₂, which should shift nothing, yet its vacuum step lies 0.21 ± 0.05 V from that of the stack with no layer, for an unknown cause. So the zero of these shifts is unsure by about that much, and those from the blank were mostly more negative than the measured ones. This layer's mean shift is negative from the blank and positive from the stack with no layer, so the calculation doesn't show which way it moves a threshold.", "threshold_shift_of_all_cells_V": {"mean": -0.054, "standard_error": 0.075, "cells": 126, "mean_from_the_stack_with_no_layer": 0.156}, "r2SCAN": {"vacuum_step_hafnia_less_silica_eV": -1.202, "slab_gap_eV": 4.458, "highest_filled_state_shares": {"O": 0.95, "Si": 0.0, "Hf": 0.05, "Al": 0.0, "Mg": 0.0}, "lowest_empty_state_shares": {"O": 0.52, "Si": 0.04, "Hf": 0.34, "Al": 0.01, "Mg": 0.08}, "threshold_shift_V": -0.47, "largest_force_left_eV_per_angstrom": 0.092, "dopants": {"Al": {"effective_coordination_number": 4.34, "oxygen_bond_angstrom": 1.799, "share_of_its_oxygens_on_Si": 0.62, "share_of_its_oxygens_on_Hf": 0.5}, "Mg": {"effective_coordination_number": 3.29, "oxygen_bond_angstrom": 1.97, "share_of_its_oxygens_on_Si": 0.5, "share_of_its_oxygens_on_Hf": 0.33}}, "Si_O_Si_bridges": 44, "oxygens_on_one_Si": 8, "O_O_bonds": 0}, "structure_from_the_learned_potentials": {"cell_angstrom": [10.5, 10.5, 27.0], "elements": "O Si O O O O O O O O O O O Si Si Si O O Si Si O O O O Si Si O Si Si O Si O Si O O O O Si O Si Si O O O Si O O O O O Si O O O O O O O Si O Si O Si O O Si Si Si Si O O O Hf O O Hf Hf O O O O O O O O O O O O Hf O O O Hf O Hf O O O O O O Hf O Hf O O Hf Hf Hf O O Hf O O O Hf Hf O O O O Hf O Hf Hf O Hf O Hf O Hf O O Hf Hf O O O Hf O O O Hf O Al O Al O Mg Mg O O", "tags": "011001110001000011001101111100011001001110000010100101100001111000110011111211222221112122211112112122211122112122221122112121221122211222111212111111111", "positions_angstrom": [[9.02, 7.674, 5.939], [7.773, 8.44, 12.241], [2.976, 7.387, 11.006], [6.569, 7.898, 8.549], [5.704, 0.952, 7.591], [2.96, 8.111, 13.604], [7.157, 6.912, 12.376], [2.692, 1.695, 9.56], [7.184, 9.766, 6.001], [5.627, 4.313, 5.373], [6.888, 3.154, 7.258], [1.789, 4.235, 10.252], [9.786, 10.264, 5.899], [10.114, 6.482, 6.277], [3.222, 9.884, 6.219], [6.782, 3.162, 5.63], [0.319, 5.734, 14.742], [1.038, 3.204, 14.121], [4.653, 4.762, 6.639], [9.652, 3.538, 5.914], [5.664, 6.158, 10.256], [2.338, 5.566, 13.075], [3.261, 10.345, 7.771], [5.812, 2.771, 9.647], [5.972, 5.918, 11.825], [1.938, 7.695, 9.739], [1.844, 9.366, 9.641], [0.979, 4.798, 13.63], [9.175, 4.836, 8.536], [6.327, 1.685, 5.139], [5.993, 0.391, 6.067], [6.757, 10.281, 9.752], [2.234, 9.312, 14.456], [0.166, 2.249, 5.772], [3.303, 5.57, 6.214], [0.078, 4.846, 12.263], [5.41, 5.811, 7.605], [2.508, 6.942, 6.631], [6.637, 9.729, 12.342], [5.409, 3.0, 11.203], [7.62, 8.977, 9.228], [2.224, 7.022, 8.224], [3.272, 8.268, 6.139], [9.987, 6.098, 7.869], [8.67, 9.215, 6.43], [1.891, 0.118, 5.598], [8.273, 8.474, 10.66], [4.352, 3.371, 7.475], [8.226, 1.302, 11.367], [10.084, 5.055, 5.467], [0.534, 0.724, 6.302], [9.745, 4.478, 9.968], [1.067, 7.062, 5.92], [1.454, 2.051, 11.741], [6.192, 4.262, 11.914], [8.748, 9.251, 8.051], [8.274, 3.358, 5.058], [9.363, 3.619, 7.497], [5.638, 2.512, 8.064], [3.837, 3.229, 11.376], [6.907, 0.476, 11.218], [4.701, 6.375, 12.692], [0.507, 5.139, 10.72], [4.597, 10.316, 5.499], [0.81, 0.624, 7.931], [6.348, 6.304, 8.805], [2.397, 2.808, 10.734], [3.167, 6.867, 12.552], [2.168, 0.381, 8.821], [7.698, 5.417, 8.8], [8.755, 8.836, 13.428], [0.708, 6.72, 10.317], [0.074, 7.164, 16.085], [8.732, 6.187, 16.193], [7.363, 8.863, 18.269], [2.063, 0.749, 21.509], [2.069, 10.237, 17.779], [0.416, 8.877, 18.011], [3.812, 7.148, 21.941], [3.812, 9.955, 21.882], [7.311, 9.957, 21.89], [7.314, 1.898, 21.94], [3.813, 4.706, 21.887], [8.951, 8.731, 16.125], [7.256, 3.57, 18.216], [3.843, 6.088, 18.132], [9.053, 4.752, 19.933], [2.874, 9.255, 15.971], [9.062, 7.473, 20.126], [9.062, 0.751, 21.512], [5.561, 10.0, 19.928], [10.208, 0.769, 13.573], [2.121, 3.686, 16.483], [5.59, 10.244, 17.707], [7.348, 0.816, 17.585], [2.063, 6.0, 21.514], [2.124, 6.715, 16.407], [5.494, 3.538, 16.279], [9.052, 10.001, 19.928], [9.591, 0.66, 16.004], [7.311, 4.708, 21.895], [5.562, 4.752, 19.933], [5.564, 0.75, 21.513], [9.023, 3.341, 16.322], [5.564, 4.922, 17.834], [3.815, 8.825, 18.271], [3.813, 1.896, 21.94], [0.314, 3.336, 20.414], [0.367, 2.347, 16.646], [2.009, 5.138, 17.842], [2.06, 4.748, 19.931], [0.674, 8.876, 14.782], [3.815, 8.586, 20.411], [2.064, 2.221, 20.122], [5.563, 7.473, 20.128], [2.06, 9.996, 19.926], [3.943, 7.547, 16.696], [8.953, 4.856, 17.785], [0.311, 9.955, 21.879], [0.314, 7.148, 21.94], [5.665, 8.834, 16.285], [0.335, 0.934, 18.145], [0.313, 8.585, 20.41], [3.867, 0.865, 18.081], [7.313, 3.341, 20.417], [9.201, 10.123, 17.731], [7.314, 7.149, 21.942], [3.814, 3.337, 20.413], [0.256, 3.614, 18.27], [7.185, 2.352, 16.277], [0.315, 1.896, 21.939], [9.062, 6.002, 21.517], [5.565, 2.223, 20.128], [7.263, 6.115, 18.211], [7.261, 7.489, 16.732], [5.564, 6.001, 21.518], [9.063, 2.225, 20.126], [0.312, 4.706, 21.885], [5.577, 6.341, 16.275], [3.764, 2.347, 16.709], [3.894, 3.563, 18.32], [2.063, 7.47, 20.124], [2.054, 1.202, 16.3], [7.312, 8.59, 20.414], [5.278, 1.029, 15.895], [9.662, 9.888, 14.602], [5.697, 1.492, 11.87], [1.256, 1.533, 13.356], [7.379, 1.828, 14.359], [8.792, 1.936, 13.033], [5.872, 0.679, 13.95], [2.42, 0.246, 13.756], [0.165, 6.08, 17.838]]}, "structure_after_r2SCAN": {"cell_angstrom": [10.5, 10.5, 27.0], "elements": "O Si O O O O O O O O O O O Si Si Si O O Si Si O O O O Si Si O Si Si O Si O Si O O O O Si O Si Si O O O Si O O O O O Si O O O O O O O Si O Si O Si O O Si Si Si Si O O O Hf O O Hf Hf O O O O O O O O O O O O Hf O O O Hf O Hf O O O O O O Hf O Hf O O Hf Hf Hf O O Hf O O O Hf Hf O O O O Hf O Hf Hf O Hf O Hf O Hf O O Hf Hf O O O Hf O O O Hf O Al O Al O Mg Mg O O", "tags": "011001110001000011001101111100011001001110000010100101100001111000110011111211222221112122211112112122211122112122221122112121221122211222111212111111111", "positions_angstrom": [[9.02, 7.674, 5.939], [7.937, 8.411, 12.149], [3.145, 7.35, 10.862], [6.569, 7.898, 8.549], [5.704, 0.952, 7.591], [3.206, 8.107, 13.387], [7.312, 6.885, 12.306], [2.761, 1.716, 9.479], [7.184, 9.766, 6.001], [5.627, 4.313, 5.373], [6.888, 3.154, 7.258], [1.902, 4.319, 10.093], [9.786, 10.264, 5.899], [10.114, 6.482, 6.277], [3.222, 9.884, 6.219], [6.782, 3.162, 5.63], [0.709, 5.718, 14.66], [1.226, 3.138, 14.011], [4.653, 4.762, 6.639], [9.652, 3.538, 5.914], [5.703, 6.122, 10.259], [2.521, 5.501, 12.841], [3.261, 10.345, 7.771], [5.869, 2.767, 9.629], [6.122, 5.878, 11.797], [2.001, 7.709, 9.722], [1.876, 9.38, 9.654], [1.205, 4.758, 13.512], [9.175, 4.836, 8.536], [6.327, 1.685, 5.139], [5.993, 0.391, 6.067], [6.733, 10.238, 9.714], [2.541, 9.375, 14.161], [0.166, 2.249, 5.772], [3.303, 5.57, 6.214], [0.221, 4.785, 12.204], [5.41, 5.811, 7.605], [2.508, 6.942, 6.631], [6.846, 9.738, 12.284], [5.502, 2.981, 11.188], [7.625, 8.965, 9.197], [2.224, 7.022, 8.224], [3.272, 8.268, 6.139], [9.987, 6.098, 7.869], [8.67, 9.215, 6.43], [1.891, 0.118, 5.598], [8.359, 8.448, 10.565], [4.352, 3.371, 7.475], [8.328, 1.31, 11.114], [10.084, 5.055, 5.467], [0.534, 0.724, 6.302], [9.809, 4.504, 9.951], [1.067, 7.062, 5.92], [1.454, 2.217, 11.572], [6.319, 4.225, 11.885], [8.748, 9.251, 8.051], [8.274, 3.358, 5.058], [9.363, 3.619, 7.497], [5.638, 2.512, 8.064], [3.92, 3.217, 11.317], [7.01, 0.48, 11.125], [4.867, 6.334, 12.673], [0.605, 5.159, 10.661], [4.597, 10.316, 5.499], [0.81, 0.624, 7.931], [6.348, 6.304, 8.805], [2.491, 2.887, 10.595], [3.355, 6.822, 12.396], [2.168, 0.381, 8.821], [7.698, 5.417, 8.8], [8.987, 8.785, 13.272], [0.78, 6.76, 10.352], [0.493, 7.317, 15.878], [9.163, 6.353, 15.901], [7.759, 8.974, 17.928], [2.516, 0.846, 21.144], [2.498, 10.379, 17.427], [0.853, 8.971, 17.619], [4.265, 7.245, 21.576], [4.265, 10.052, 21.516], [7.764, 10.054, 21.524], [7.766, 1.996, 21.575], [4.265, 4.803, 21.522], [9.335, 8.894, 15.842], [7.702, 3.679, 17.868], [4.29, 6.213, 17.762], [9.505, 4.85, 19.568], [3.255, 9.385, 15.635], [9.514, 7.571, 19.76], [9.514, 0.849, 21.146], [6.014, 10.098, 19.563], [10.442, 0.684, 13.178], [2.607, 3.841, 16.095], [6.009, 10.351, 17.377], [7.795, 0.927, 17.262], [2.515, 6.097, 21.149], [2.54, 6.854, 16.096], [5.948, 3.652, 15.93], [9.504, 10.098, 19.562], [10.037, 0.796, 15.658], [7.763, 4.805, 21.53], [6.014, 4.849, 19.567], [6.016, 0.848, 21.148], [9.441, 3.478, 15.977], [6.002, 5.04, 17.47], [4.289, 8.937, 17.899], [4.265, 1.993, 21.574], [0.766, 3.434, 20.048], [0.81, 2.496, 16.25], [2.456, 5.255, 17.485], [2.513, 4.845, 19.566], [0.996, 8.955, 14.499], [4.267, 8.683, 20.045], [2.516, 2.319, 19.757], [6.015, 7.57, 19.763], [2.512, 10.094, 19.561], [4.371, 7.664, 16.327], [9.392, 4.978, 17.441], [0.763, 10.053, 21.514], [0.766, 7.245, 21.574], [6.094, 8.987, 15.886], [0.784, 1.047, 17.79], [0.766, 8.682, 20.044], [4.278, 0.988, 17.762], [7.765, 3.439, 20.051], [9.634, 10.283, 17.397], [7.767, 7.247, 21.577], [4.266, 3.434, 20.048], [0.723, 3.731, 17.889], [7.638, 2.462, 15.959], [0.767, 1.994, 21.573], [9.514, 6.099, 21.152], [6.018, 2.321, 19.762], [7.684, 6.223, 17.869], [7.67, 7.616, 16.401], [6.016, 6.098, 21.152], [9.515, 2.322, 19.76], [0.764, 4.803, 21.519], [6.011, 6.464, 15.918], [4.202, 2.469, 16.377], [4.332, 3.693, 17.967], [2.515, 7.568, 19.759], [2.499, 1.337, 15.942], [7.765, 8.688, 20.048], [5.698, 1.137, 15.647], [9.952, 9.923, 14.331], [5.832, 1.482, 11.84], [1.461, 1.506, 13.12], [7.791, 1.823, 14.078], [9.12, 1.975, 12.67], [6.268, 0.621, 13.83], [2.692, 0.277, 13.398], [0.601, 6.2, 17.581]]}, "run_times": ["melt and quench of 2 cells with the learned potential PET-MAD, 64 runs (153 atoms): 1,910 to 5,342 s each on 4 vCPUs (AMD EPYC, Intel Xeon).", "r²SCAN relaxation, 128 runs (153 atoms): 105 to 599 s each on 16 vCPUs (AMD EPYC, Intel Xeon).", "HSE06 single point, 3 runs (153 atoms): 315 to 392 s each on 16 vCPUs (AMD EPYC)."]}